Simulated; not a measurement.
{"series": "A free film of a compound in the phase antipolar orthorhombic (Pbca) with (001) faces, 6 layers of cations thick, at its crystal's own lattice, with 2 × (O replaced by 2 F) on each face of the cell", "what_changes": "the compound", "about": "These values are gathered from the members' own records, and the series may have further members that aren't given here. A pair of members is compared in the methods that have both. The methods disagree on it if two put it in opposite orders, each by more than any stated margin, and it's otherwise too close to tell if one is within that margin. Signs are counted likewise. A percentage is null where the mean size is within the margin. Agreement between methods doesn't show that they're right.", "quantities": [{"quantity": "the mean surface energy of its two faces, against free HF and H2O at 0 K, in J/m²", "methods_and_checks": ["Single points, in VASP unless another code is named, on r²SCAN+rVV10 structures that the learned potential PET-MAD searched, at 0 K with static nuclei. One-shot HSE06 is HSE06's energy and levels on r²SCAN+rVV10's orbitals, without self-consistency. It hasn't been checked against measurements. A search with twice the effort, from another seed, found a lower form, by over 0.02 J/m², in 3 of 34 films with an ending or moved ions that keep their phase. The largest gain was 0.09 J/m², or 8% of their mean surface energy. The records give the forms so found, but a film with no such start may have missed as much."], "members": [{"member": "HfO2", "note": "The bare film that its change counts from lies on another cut of the crystal, so that change includes rearranging the film from one cut to the other. The bare film that its change counts from is only metastable, 0.16 J/m² over one that has left the phase, in r²SCAN+rVV10.", "r²SCAN+rVV10": 0.207, "r²SCAN": -0.006, "PBEsol": 0.049, "LDA": 0.144, "one-shot HSE06": -0.043}, {"member": "ZrO2", "note": "The bare film that its change counts from lies on another cut of the crystal, so that change includes rearranging the film from one cut to the other. The bare film that its change counts from is only metastable, 0.16 J/m² over one that has left the phase, in r²SCAN+rVV10.", "r²SCAN+rVV10": 0.117, "r²SCAN": -0.077, "PBEsol": -0.02, "LDA": 0.075, "one-shot HSE06": -0.1}, {"member": "Hf0.5Zr0.5O2", "note": "The bare film that its change counts from lies on another cut of the crystal, so that change includes rearranging the film from one cut to the other. The bare film that its change counts from is only metastable, 0.16 J/m² over one that has left the phase, in r²SCAN+rVV10.", "r²SCAN+rVV10": 0.157, "r²SCAN": -0.046, "PBEsol": 0.011, "LDA": 0.106, "one-shot HSE06": -0.077}], "agreement": {"margin": 0.02, "all methods": {"on_each_member's_sign": {"agree": 0, "disagree": 3}, "on_each_pair's_order": {"agree": 3, "disagree": 0}}, "r²SCAN against r²SCAN+rVV10": {"on_each_member's_sign": {"agree": 0, "disagree": 2, "too_close_to_tell": 1}, "on_each_pair's_order": {"agree": 3, "disagree": 0}, "mean_difference": -0.203, "mean_absolute_difference_as_percent_of_the_mean_size": 126.8, "mean_absolute_difference_in_changes_between_members_as_percent_of_their_mean_size": 21.1}, "PBEsol against r²SCAN+rVV10": {"on_each_member's_sign": {"agree": 1, "disagree": 0, "too_close_to_tell": 2}, "on_each_pair's_order": {"agree": 3, "disagree": 0}, "mean_difference": -0.147, "mean_absolute_difference_as_percent_of_the_mean_size": 91.7, "mean_absolute_difference_in_changes_between_members_as_percent_of_their_mean_size": 23.3}, "LDA against r²SCAN+rVV10": {"on_each_member's_sign": {"agree": 3, "disagree": 0}, "on_each_pair's_order": {"agree": 3, "disagree": 0}, "mean_difference": -0.052, "mean_absolute_difference_as_percent_of_the_mean_size": 32.4, "mean_absolute_difference_in_changes_between_members_as_percent_of_their_mean_size": 23.3}, "one-shot HSE06 against r²SCAN+rVV10": {"on_each_member's_sign": {"agree": 0, "disagree": 3}, "on_each_pair's_order": {"agree": 3, "disagree": 0}, "mean_difference": -0.234, "mean_absolute_difference_as_percent_of_the_mean_size": 145.7, "mean_absolute_difference_in_changes_between_members_as_percent_of_their_mean_size": 36.7}}}, {"quantity": "the film's energy over the compound's usual crystal, against free HF and H2O at 0 K, in meV per cation", "methods_and_checks": ["Single points, in VASP unless another code is named, on r²SCAN+rVV10 structures that the learned potential PET-MAD searched, at 0 K with static nuclei. One-shot HSE06 is HSE06's energy and levels on r²SCAN+rVV10's orbitals, without self-consistency. It hasn't been checked against measurements. A search with twice the effort, from another seed, found a lower form, by over 0.02 J/m², in 3 of 34 films with an ending or moved ions that keep their phase. The largest gain was 0.09 J/m², or 8% of their mean surface energy. The records give the forms so found, but a film with no such start may have missed as much."], "members": [{"member": "HfO2", "note": "The bare film that its change counts from lies on another cut of the crystal, so that change includes rearranging the film from one cut to the other. The bare film that its change counts from is only metastable, 0.16 J/m² over one that has left the phase, in r²SCAN+rVV10.", "r²SCAN+rVV10": 79.9, "r²SCAN": 42.6, "PBEsol": 55.4, "LDA": 68.0, "one-shot HSE06": 45.4}, {"member": "ZrO2", "note": "The bare film that its change counts from lies on another cut of the crystal, so that change includes rearranging the film from one cut to the other. The bare film that its change counts from is only metastable, 0.16 J/m² over one that has left the phase, in r²SCAN+rVV10.", "r²SCAN+rVV10": 53.4, "r²SCAN": 18.6, "PBEsol": 35.4, "LDA": 47.0, "one-shot HSE06": 27.1}, {"member": "Hf0.5Zr0.5O2", "note": "The bare film that its change counts from lies on another cut of the crystal, so that change includes rearranging the film from one cut to the other. The bare film that its change counts from is only metastable, 0.16 J/m² over one that has left the phase, in r²SCAN+rVV10.", "r²SCAN+rVV10": 64.8, "r²SCAN": 28.8, "PBEsol": 44.3, "LDA": 56.1, "one-shot HSE06": 34.1}], "agreement": {"margin": 3.0, "all methods": {"on_each_member's_sign": {"agree": 3, "disagree": 0}, "on_each_pair's_order": {"agree": 3, "disagree": 0}}, "r²SCAN against r²SCAN+rVV10": {"on_each_member's_sign": {"agree": 3, "disagree": 0}, "on_each_pair's_order": {"agree": 3, "disagree": 0}, "mean_difference": -36.0, "mean_absolute_difference_as_percent_of_the_mean_size": 54.6, "mean_absolute_difference_in_changes_between_members_as_percent_of_their_mean_size": 9.4}, "PBEsol against r²SCAN+rVV10": {"on_each_member's_sign": {"agree": 3, "disagree": 0}, "on_each_pair's_order": {"agree": 3, "disagree": 0}, "mean_difference": -21.0, "mean_absolute_difference_as_percent_of_the_mean_size": 31.8, "mean_absolute_difference_in_changes_between_members_as_percent_of_their_mean_size": 24.5}, "LDA against r²SCAN+rVV10": {"on_each_member's_sign": {"agree": 3, "disagree": 0}, "on_each_pair's_order": {"agree": 3, "disagree": 0}, "mean_difference": -9.0, "mean_absolute_difference_as_percent_of_the_mean_size": 13.6, "mean_absolute_difference_in_changes_between_members_as_percent_of_their_mean_size": 20.8}, "one-shot HSE06 against r²SCAN+rVV10": {"on_each_member's_sign": {"agree": 3, "disagree": 0}, "on_each_pair's_order": {"agree": 3, "disagree": 0}, "mean_difference": -30.5, "mean_absolute_difference_as_percent_of_the_mean_size": 46.2, "mean_absolute_difference_in_changes_between_members_as_percent_of_their_mean_size": 30.9}}}, {"quantity": "the film's gap, in eV", "methods_and_checks": ["Single points, in VASP unless another code is named, on r²SCAN+rVV10 structures that the learned potential PET-MAD searched, at 0 K with static nuclei. One-shot HSE06 is HSE06's energy and levels on r²SCAN+rVV10's orbitals, without self-consistency. The crystals' ionisation energies in HSE06, one-shot or self-consistent, against 9 from photoemission on oxides and GaN: 7% off on average (our mark is 10%), and 3 are too large in size; the changes between them are 71% off (mark 50%), and 24 of 27 go the right way. This missed our marks. A search with twice the effort, from another seed, found a lower form, by over 0.02 J/m², in 3 of 34 films with an ending or moved ions that keep their phase. The largest gain was 0.09 J/m², or 8% of their mean surface energy. The records give the forms so found, but a film with no such start may have missed as much. One-shot gaps are wider than self-consistent ones by 10% in TiO2, 32% in CeO2, and within 5% of them in our other compounds that had both."], "members": [{"member": "HfO2", "note": "The bare film that its change counts from lies on another cut of the crystal, so that change includes rearranging the film from one cut to the other. The bare film that its change counts from is only metastable, 0.16 J/m² over one that has left the phase, in r²SCAN+rVV10.", "r²SCAN+rVV10": 5.04, "one-shot HSE06": 6.31}, {"member": "ZrO2", "note": "The bare film that its change counts from lies on another cut of the crystal, so that change includes rearranging the film from one cut to the other. The bare film that its change counts from is only metastable, 0.16 J/m² over one that has left the phase, in r²SCAN+rVV10.", "r²SCAN+rVV10": 4.47, "one-shot HSE06": 5.71}, {"member": "Hf0.5Zr0.5O2", "note": "The bare film that its change counts from lies on another cut of the crystal, so that change includes rearranging the film from one cut to the other. The bare film that its change counts from is only metastable, 0.16 J/m² over one that has left the phase, in r²SCAN+rVV10.", "r²SCAN+rVV10": 4.69, "one-shot HSE06": 5.94}], "agreement": {"margin": 0.05, "one-shot HSE06 against r²SCAN+rVV10": {"on_each_member's_sign": {"agree": 3, "disagree": 0}, "on_each_pair's_order": {"agree": 3, "disagree": 0}, "mean_difference": 1.25, "mean_absolute_difference_as_percent_of_the_mean_size": 26.5, "mean_absolute_difference_in_changes_between_members_as_percent_of_their_mean_size": 5.3}}}, {"quantity": "the crystal's ionisation energy through the film's faces, as their mean, in eV", "methods_and_checks": ["Single points, in VASP unless another code is named, on r²SCAN+rVV10 structures that the learned potential PET-MAD searched, at 0 K with static nuclei. One-shot HSE06 is HSE06's energy and levels on r²SCAN+rVV10's orbitals, without self-consistency. The crystals' ionisation energies in HSE06, one-shot or self-consistent, against 9 from photoemission on oxides and GaN: 7% off on average (our mark is 10%), and 3 are too large in size; the changes between them are 71% off (mark 50%), and 24 of 27 go the right way. This missed our marks. A search with twice the effort, from another seed, found a lower form, by over 0.02 J/m², in 3 of 34 films with an ending or moved ions that keep their phase. The largest gain was 0.09 J/m², or 8% of their mean surface energy. The records give the forms so found, but a film with no such start may have missed as much. One-shot gaps are wider than self-consistent ones by 10% in TiO2, 32% in CeO2, and within 5% of them in our other compounds that had both."], "members": [{"member": "HfO2", "note": "The bare film that its change counts from lies on another cut of the crystal, so that change includes rearranging the film from one cut to the other. The bare film that its change counts from is only metastable, 0.16 J/m² over one that has left the phase, in r²SCAN+rVV10.", "r²SCAN+rVV10": 8.62, "one-shot HSE06": 9.38}, {"member": "ZrO2", "note": "The bare film that its change counts from lies on another cut of the crystal, so that change includes rearranging the film from one cut to the other. The bare film that its change counts from is only metastable, 0.16 J/m² over one that has left the phase, in r²SCAN+rVV10.", "r²SCAN+rVV10": 8.42, "one-shot HSE06": 9.17}, {"member": "Hf0.5Zr0.5O2", "note": "The bare film that its change counts from lies on another cut of the crystal, so that change includes rearranging the film from one cut to the other. The bare film that its change counts from is only metastable, 0.16 J/m² over one that has left the phase, in r²SCAN+rVV10.", "r²SCAN+rVV10": 8.48, "one-shot HSE06": 9.24}], "agreement": {"margin": 0.05, "one-shot HSE06 against r²SCAN+rVV10": {"on_each_member's_sign": {"agree": 3, "disagree": 0}, "on_each_pair's_order": {"agree": 3, "disagree": 0}, "mean_difference": 0.757, "mean_absolute_difference_as_percent_of_the_mean_size": 8.9, "mean_absolute_difference_in_changes_between_members_as_percent_of_their_mean_size": 5.0}}}, {"quantity": "the energy of the change from the bare film, against free HF and H2O at 0 K, in eV for each (O replaced by 2 F)", "methods_and_checks": ["Single points, in VASP unless another code is named, on r²SCAN+rVV10 structures that the learned potential PET-MAD searched, at 0 K with static nuclei. One-shot HSE06 is HSE06's energy and levels on r²SCAN+rVV10's orbitals, without self-consistency. It hasn't been checked against measurements. A search with twice the effort, from another seed, found a lower form, by over 0.02 J/m², in 3 of 34 films with an ending or moved ions that keep their phase. The largest gain was 0.09 J/m², or 8% of their mean surface energy. The records give the forms so found, but a film with no such start may have missed as much."], "members": [{"member": "HfO2", "note": "The bare film that its change counts from lies on another cut of the crystal, so that change includes rearranging the film from one cut to the other. The bare film that its change counts from is only metastable, 0.16 J/m² over one that has left the phase, in r²SCAN+rVV10.", "r²SCAN+rVV10": -3.252, "r²SCAN": -3.135, "PBEsol": -2.795, "LDA": -3.035, "one-shot HSE06": -2.917}, {"member": "ZrO2", "note": "The bare film that its change counts from lies on another cut of the crystal, so that change includes rearranging the film from one cut to the other. The bare film that its change counts from is only metastable, 0.16 J/m² over one that has left the phase, in r²SCAN+rVV10.", "r²SCAN+rVV10": -3.065, "r²SCAN": -2.95, "PBEsol": -2.622, "LDA": -2.873, "one-shot HSE06": -2.767}, {"member": "Hf0.5Zr0.5O2", "note": "The bare film that its change counts from lies on another cut of the crystal, so that change includes rearranging the film from one cut to the other. The bare film that its change counts from is only metastable, 0.16 J/m² over one that has left the phase, in r²SCAN+rVV10.", "r²SCAN+rVV10": -3.157, "r²SCAN": -3.04, "PBEsol": -2.705, "LDA": -2.952, "one-shot HSE06": -2.84}], "agreement": {"margin": 0.03, "all methods": {"on_each_member's_sign": {"agree": 3, "disagree": 0}, "on_each_pair's_order": {"agree": 3, "disagree": 0}}, "r²SCAN against r²SCAN+rVV10": {"on_each_member's_sign": {"agree": 3, "disagree": 0}, "on_each_pair's_order": {"agree": 3, "disagree": 0}, "mean_difference": 0.116, "mean_absolute_difference_as_percent_of_the_mean_size": 3.7, "mean_absolute_difference_in_changes_between_members_as_percent_of_their_mean_size": 1.1}, "PBEsol against r²SCAN+rVV10": {"on_each_member's_sign": {"agree": 3, "disagree": 0}, "on_each_pair's_order": {"agree": 3, "disagree": 0}, "mean_difference": 0.451, "mean_absolute_difference_as_percent_of_the_mean_size": 14.3, "mean_absolute_difference_in_changes_between_members_as_percent_of_their_mean_size": 7.5}, "LDA against r²SCAN+rVV10": {"on_each_member's_sign": {"agree": 3, "disagree": 0}, "on_each_pair's_order": {"agree": 3, "disagree": 0}, "mean_difference": 0.205, "mean_absolute_difference_as_percent_of_the_mean_size": 6.5, "mean_absolute_difference_in_changes_between_members_as_percent_of_their_mean_size": 13.4}, "one-shot HSE06 against r²SCAN+rVV10": {"on_each_member's_sign": {"agree": 3, "disagree": 0}, "on_each_pair's_order": {"agree": 3, "disagree": 0}, "mean_difference": 0.317, "mean_absolute_difference_as_percent_of_the_mean_size": 10.0, "mean_absolute_difference_in_changes_between_members_as_percent_of_their_mean_size": 19.8}}}, {"quantity": "the mean surface stress, in N/m", "methods_and_checks": ["Single points, in VASP unless another code is named, on r²SCAN+rVV10 structures that the learned potential PET-MAD searched, at 0 K with static nuclei. One-shot HSE06 is HSE06's energy and levels on r²SCAN+rVV10's orbitals, without self-consistency. It hasn't been checked against measurements. A search with twice the effort, from another seed, found a lower form, by over 0.02 J/m², in 3 of 34 films with an ending or moved ions that keep their phase. The largest gain was 0.09 J/m², or 8% of their mean surface energy. The records give the forms so found, but a film with no such start may have missed as much."], "members": [{"member": "HfO2", "note": "The bare film that its change counts from lies on another cut of the crystal, so that change includes rearranging the film from one cut to the other. The bare film that its change counts from is only metastable, 0.16 J/m² over one that has left the phase, in r²SCAN+rVV10.", "r²SCAN+rVV10": 0.29}, {"member": "ZrO2", "note": "The bare film that its change counts from lies on another cut of the crystal, so that change includes rearranging the film from one cut to the other. The bare film that its change counts from is only metastable, 0.16 J/m² over one that has left the phase, in r²SCAN+rVV10.", "r²SCAN+rVV10": 0.26}, {"member": "Hf0.5Zr0.5O2", "note": "The bare film that its change counts from lies on another cut of the crystal, so that change includes rearranging the film from one cut to the other. The bare film that its change counts from is only metastable, 0.16 J/m² over one that has left the phase, in r²SCAN+rVV10.", "r²SCAN+rVV10": 0.26}]}]}